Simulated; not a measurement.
{"material": "amorphous Y₀.₇Hf₀.₃O₁.₆₅ on InGaAs₂", "family": "amorphous insulators on silicon, germanium and other cubic channels", "design": {"channel": "InGaAs2", "host": "Y", "guest": "Hf", "share": 0.3, "nitrogen": 0}, "what": "one periodic stack of amorphous Y₀.₇Hf₀.₃O₁.₆₅ and InGaAs₂(001), with two interfaces", "formula": "Ga24Hf15In24Y36As40O96", "method": "A stack is periodic, with two abrupt interfaces on InGaAs₂(001), and has no native oxide, interlayer, hydrogen or fixed charge. Both of the channel's faces end in Ga and In. The insulator has just enough extra anions to take the electrons of the faces' cut bonds. The channel is an unstrained, ordered cell of eight atoms, and not a random alloy. The insulator was melted and quenched between the faces by the learned potential PET-MAD, with every mass set to 25 u, under restraints that keep the channel whole, its back bonds free of anions, the anions apart and the film unpolarised. Then r²SCAN relaxed it for up to about eight steps at one k-point, with the channel's inner planes held, and lined up the two sides by the potentials at their atoms. The insulator's edges are medians over 6 cells of the glass alone, which PET-MAD quenched and r²SCAN relaxed. They are from PBE0 with 1/ε∞ of exact exchange, in one snapshot of PET-MAD's zero-point and 300 K vibrations. The channel's edges are HSE06's at r²SCAN's lattice, with the valence edge raised as spin–orbit coupling raises r²SCAN's. The code is our DFT code, but for the channel's lattice and spin–orbit shift and the glass's ε∞, which are VASP's.", "check_against_measurements": {"summary": "This method failed its check, against internal photoemission from one group on 12 channels and photoemission from seven groups on silicon. Between channels, a change in the insulator's conduction edge over the channel's valence edge was 0.68 eV off (root mean square), where 0.5 was allowed and predicting no change gives 0.70. A change of insulator was 0.69 eV off for electrons, against 0.64, and 0.87 for holes, against 0.92. Without silica, both were about twice as far off as predicting no change. Against internal photoemission, the conduction edges of insulators other than silica lay 0.5 eV too low on silicon, on average, and 0.5 eV too high on germanium. Barriers for holes were 0.7 eV too high on average, and Al₂O₃'s and HfO₂'s on silicon 0.9 to 2.3 eV too high. Nine of the alloy channels weren't compared, SiGe among them. The channel's gap, which the barrier for electrons subtracts, is unchecked, as are the density, the permittivity and the bonds.", "properties": {}}, "caveats": ["The potential feels no long-range field, and it sets where the ions near the interface end up, and so the interface's dipole. Melting eight pairs again in r²SCAN moved their mean barriers by up to 0.7 eV, and the standard errors leave that out.", "A stack has a gap if r²SCAN gives it over 0.3 eV at its one k-point. The others are averaged in, and the mean is unsound if they are the majority.", "By our own rule, a cell is partly crystallised if its cations' strongest Bragg peak is over half a perfect crystal's. Glassy ones have 0.15 to 0.4 of it, and some lie between.", "The hybrid's gaps of these glasses can miss those of real films by about 2 eV either way. Silica's is 9.9 eV against a measured 8.9 (Afanas'ev and Stesmans, 2000)."], "this_stack": {"electron_barrier_ev": 2.75, "hole_barrier_ev": 2.623, "r2scan_gap_at_one_k_point_ev": 1.495}, "mean_of_all_stacks": {"electron_barrier_ev": 2.789, "hole_barrier_ev": 2.582, "percent_with_a_gap": 100.0}, "partly_crystallised": false, "strongest_bragg_peak_of_the_cations": 0.387, "mean_atom_of_the_channel_faces": {"bonds_to_insulator_anions": 2.25, "bonds_to_insulator_cations": 0.0, "bonds_along_the_face": 0.0, "share_with_under_four_bonds": 0.0}, "largest_force_left_ev_angstrom": 0.29, "quench_ps": 13.8, "structure_from_learned_potential": {"lattice_angstrom": [[11.782, 0.0, 0.0], [0.0, 11.782, 0.0], [0.0, 0.0, 31.827]], "sites_fractional": [["Ga", 0.9796, 0.9983, 0.4628], ["In", 0.2927, 0.2766, 0.4692], ["Ga", 0.0328, 0.5395, 0.4584], ["In", 0.2704, 0.803, 0.479], ["Ga", 0.5199, 0.0147, 0.4551], ["In", 0.7424, 0.2317, 0.4524], ["Ga", 0.4953, 0.5104, 0.4615], ["In", 0.7712, 0.7725, 0.4718], ["As", 0.1228, 0.3714, 0.42], ["As", 0.3887, 0.1367, 0.416], ["As", 0.1217, 0.8851, 0.4212], ["As", 0.3809, 0.649, 0.421], ["As", 0.612, 0.3811, 0.416], ["As", 0.8853, 0.1176, 0.41], ["As", 0.6253, 0.8691, 0.4165], ["As", 0.884, 0.6359, 0.4168], ["Ga", 0.0052, 0.2541, 0.3693], ["In", 0.2499, 0.0042, 0.3712], ["Ga", 0.0072, 0.7553, 0.3714], ["In", 0.2568, 0.5088, 0.3728], ["Ga", 0.503, 0.2559, 0.3686], ["In", 0.7455, 0.994, 0.3673], ["Ga", 0.5009, 0.7513, 0.3707], ["In", 0.7533, 0.5039, 0.3704], ["As", 0.1151, 0.125, 0.3239], ["As", 0.385, 0.375, 0.3239], ["As", 0.1151, 0.625, 0.3239], ["As", 0.385, 0.875, 0.3239], ["As", 0.6151, 0.125, 0.3239], ["As", 0.885, 0.375, 0.3239], ["As", 0.6151, 0.625, 0.3239], ["As", 0.885, 0.875, 0.3239], ["Ga", 0.0, 0.0, 0.2776], ["In", 0.25, 0.25, 0.2776], ["Ga", 0.0, 0.5, 0.2776], ["In", 0.25, 0.75, 0.2776], ["Ga", 0.5, 0.0, 0.2776], ["In", 0.75, 0.25, 0.2776], ["Ga", 0.5, 0.5, 0.2776], ["In", 0.75, 0.75, 0.2776], ["As", 0.1151, 0.375, 0.2314], ["As", 0.385, 0.125, 0.2314], ["As", 0.1151, 0.875, 0.2314], ["As", 0.385, 0.625, 0.2314], ["As", 0.6151, 0.375, 0.2314], ["As", 0.885, 0.125, 0.2314], ["As", 0.6151, 0.875, 0.2314], ["As", 0.885, 0.625, 0.2314], ["Ga", 0.0, 0.25, 0.1851], ["In", 0.25, 0.0, 0.1851], ["Ga", 0.0, 0.75, 0.1851], ["In", 0.25, 0.5, 0.1851], ["Ga", 0.5, 0.25, 0.1851], ["In", 0.75, 0.0, 0.1851], ["Ga", 0.5, 0.75, 0.1851], ["In", 0.75, 0.5, 0.1851], ["As", 0.1151, 0.125, 0.1388], ["As", 0.385, 0.375, 0.1388], ["As", 0.1151, 0.625, 0.1388], ["As", 0.385, 0.875, 0.1388], ["As", 0.6151, 0.125, 0.1388], ["As", 0.885, 0.375, 0.1388], ["As", 0.6151, 0.625, 0.1388], ["As", 0.885, 0.875, 0.1388], ["Ga", 0.0039, 0.9917, 0.0933], ["In", 0.246, 0.2573, 0.0919], ["Ga", 0.0018, 0.4983, 0.0894], ["In", 0.2604, 0.7406, 0.0901], ["Ga", 0.501, 0.9945, 0.0953], ["In", 0.7543, 0.2487, 0.0926], ["Ga", 0.4947, 0.5044, 0.093], ["In", 0.7571, 0.7435, 0.0892], ["As", 0.1192, 0.3808, 0.0398], ["As", 0.3826, 0.1174, 0.0535], ["As", 0.1185, 0.8631, 0.0442], ["As", 0.3732, 0.6005, 0.0393], ["As", 0.6156, 0.3819, 0.0507], ["As", 0.8891, 0.113, 0.0485], ["As", 0.6049, 0.864, 0.0458], ["As", 0.8906, 0.6155, 0.037], ["Ga", 0.0198, 0.2235, 0.0033], ["In", 0.2382, 0.0123, 0.0048], ["Ga", 0.0313, 0.7267, 0.9921], ["In", 0.2211, 0.4905, 0.9728], ["Ga", 0.5072, 0.2371, 0.0127], ["In", 0.719, 0.0173, 0.0077], ["Ga", 0.5105, 0.7147, 0.0007], ["In", 0.7333, 0.4952, 0.9945], ["O", 0.9216, 0.7423, 0.8633], ["Hf", 0.9881, 0.3661, 0.7835], ["Y", 0.9107, 0.6946, 0.7265], ["O", 0.701, 0.3934, 0.9429], ["Hf", 0.0135, 0.2862, 0.5079], ["Y", 0.7163, 0.3823, 0.8586], ["Y", 0.6173, 0.102, 0.6498], ["O", 0.4187, 0.9416, 0.4936], ["O", 0.3104, 0.7835, 0.7561], ["O", 0.9224, 0.8046, 0.6729], ["O", 0.7945, 0.7663, 0.7812], ["O", 0.3509, 0.5172, 0.927], ["Y", 0.5313, 0.8116, 0.6509], ["O", 0.307, 0.0106, 0.5842], ["O", 0.7999, 0.0325, 0.6258], ["O", 0.3112, 0.556, 0.7584], ["Hf", 0.624, 0.1919, 0.5441], ["Y", 0.0091, 0.7539, 0.5313], ["Y", 0.5002, 0.392, 0.9203], ["O", 0.7442, 0.6678, 0.6917], ["O", 0.1531, 0.1251, 0.8819], ["Y", 0.7495, 0.2092, 0.9369], ["Y", 0.4327, 0.9216, 0.9087], ["Y", 0.2513, 0.7982, 0.5897], ["O", 0.4198, 0.1384, 0.7668], ["O", 0.0771, 0.3586, 0.838], ["Hf", 0.8589, 0.1776, 0.5972], ["Hf", 0.3268, 0.6737, 0.706], ["Y", 0.3875, 0.9535, 0.7508], ["Y", 0.1665, 0.6774, 0.7833], ["O", 0.1445, 0.1501, 0.9789], ["O", 0.7036, 0.7824, 0.8833], ["O", 0.7727, 0.4594, 0.7335], ["O", 0.5992, 0.0324, 0.5784], ["O", 0.6159, 0.1226, 0.4832], ["O", 0.1203, 0.3946, 0.6458], ["Y", 0.6935, 0.0033, 0.7449], ["O", 0.1312, 0.6428, 0.9569], ["O", 0.0593, 0.4567, 0.5117], ["O", 0.6808, 0.1402, 0.7963], ["O", 0.6695, 0.7781, 0.6027], ["O", 0.3774, 0.2916, 0.8828], ["Hf", 0.9167, 0.8496, 0.8154], ["Y", 0.2482, 0.4207, 0.8608], ["O", 0.8305, 0.3336, 0.8008], ["O", 0.3445, 0.6965, 0.5307], ["O", 0.3356, 0.3398, 0.8022], ["O", 0.6828, 0.2439, 0.6052], ["O", 0.6822, 0.4485, 0.661], ["Y", 0.0793, 0.2256, 0.6742], ["O", 0.5254, 0.4088, 0.7291], ["O", 0.329, 0.7051, 0.6411], ["O", 0.9365, 0.5466, 0.6551], ["Y", 0.3217, 0.2626, 0.5841], ["Y", 0.2397, 0.5459, 0.5184], ["Hf", 0.2141, 0.9898, 0.8529], ["O", 0.6096, 0.2535, 0.8863], ["Y", 0.3656, 0.535, 0.6164], ["O", 0.7732, 0.511, 0.5838], ["O", 0.9841, 0.0617, 0.5891], ["O", 0.6591, 0.837, 0.5175], ["O", 0.9286, 0.2534, 0.9579], ["O", 0.6359, 0.6392, 0.9726], ["O", 0.2195, 0.0148, 0.7907], ["Y", 0.082, 0.7461, 0.8936], ["Hf", 0.6021, 0.6792, 0.9103], ["Y", 0.3418, 0.6669, 0.8868], ["O", 0.2107, 0.0759, 0.7085], ["Y", 0.8536, 0.1347, 0.8187], ["O", 0.6325, 0.3613, 0.5387], ["O", 0.1554, 0.6614, 0.709], ["O", 0.5757, 0.3635, 0.8114], ["O", 0.9766, 0.8128, 0.9481], ["Hf", 0.2824, 0.0353, 0.6534], ["O", 0.9928, 0.0516, 0.6847], ["O", 0.2503, 0.4406, 0.5749], ["O", 0.8981, 0.8947, 0.4956], ["O", 0.4666, 0.7584, 0.9453], ["O", 0.0399, 0.5303, 0.768], ["O", 0.4937, 0.754, 0.8649], ["O", 0.0341, 0.191, 0.7764], ["Y", 0.6738, 0.3006, 0.756], ["O", 0.0256, 0.8074, 0.7658], ["O", 0.9862, 0.359, 0.7177], ["O", 0.576, 0.5979, 0.7743], ["O", 0.1706, 0.3609, 0.9244], ["O", 0.1221, 0.6567, 0.4806], ["O", 0.031, 0.1139, 0.4977], ["O", 0.6034, 0.5816, 0.4952], ["Y", 0.2445, 0.2003, 0.7704], ["O", 0.1824, 0.6253, 0.8534], ["Hf", 0.6291, 0.5591, 0.7138], ["O", 0.2032, 0.2358, 0.5255], ["O", 0.878, 0.994, 0.7711], ["O", 0.3264, 0.4993, 0.6801], ["Y", 0.1377, 0.0582, 0.5556], ["O", 0.8971, 0.2779, 0.6471], ["O", 0.2291, 0.3041, 0.7151], ["O", 0.5041, 0.6637, 0.6928], ["O", 0.4492, 0.8412, 0.5846], ["O", 0.3977, 0.5337, 0.8436], ["O", 0.0819, 0.8851, 0.8432], ["O", 0.123, 0.6468, 0.5736], ["Hf", 0.8542, 0.4172, 0.6791], ["Y", 0.8372, 0.8806, 0.9112], ["Y", 0.7641, 0.9307, 0.5622], ["Y", 0.764, 0.4919, 0.5156], ["O", 0.9108, 0.8244, 0.5876], ["Y", 0.5486, 0.7106, 0.5467], ["O", 0.3719, 0.4317, 0.487], ["O", 0.8624, 0.9766, 0.8549], ["O", 0.419, 0.2935, 0.9696], ["O", 0.8596, 0.3383, 0.4871], ["O", 0.5343, 0.5654, 0.5904], ["Y", 0.1472, 0.4773, 0.7064], ["O", 0.6277, 0.1621, 0.989], ["O", 0.4499, 0.17, 0.546], ["O", 0.4174, 0.1485, 0.6527], ["Hf", 0.4487, 0.99, 0.5532], ["O", 0.558, 0.9005, 0.7758], ["O", 0.7853, 0.1292, 0.5419], ["O", 0.8579, 0.6531, 0.514], ["O", 0.3778, 0.9123, 0.6805], ["O", 0.6184, 0.9449, 0.6844], ["Y", 0.4844, 0.1999, 0.8325], ["O", 0.1431, 0.9215, 0.6286], ["O", 0.1622, 0.8775, 0.5305], ["Y", 0.2883, 0.197, 0.933], ["Y", 0.0285, 0.2597, 0.8993], ["Y", 0.6179, 0.7544, 0.8088], ["O", 0.7575, 0.0161, 0.9442], ["O", 0.9761, 0.2959, 0.5668], ["Y", 0.4025, 0.3224, 0.6885], ["O", 0.8508, 0.2446, 0.8771], ["O", 0.6163, 0.5319, 0.8831], ["O", 0.1927, 0.1693, 0.6211], ["Y", 0.0541, 0.47, 0.5935], ["O", 0.2675, 0.8487, 0.8897], ["O", 0.4564, 0.3661, 0.6212], ["O", 0.6751, 0.1697, 0.7087], ["Hf", 0.9698, 0.9393, 0.6384], ["Y", 0.8163, 0.6871, 0.626], ["Hf", 0.4439, 0.4764, 0.7887], ["O", 0.3861, 0.0417, 0.8595], ["Y", 0.0548, 0.0011, 0.7461], ["Hf", 0.6273, 0.4241, 0.6015], ["O", 0.3434, 0.0233, 0.952]]}, "structure_after_r2scan": {"lattice_angstrom": [[11.782, 0.0, 0.0], [0.0, 11.782, 0.0], [0.0, 0.0, 31.827]], "sites_fractional": [["Ga", 0.9669, 0.9953, 0.4613], ["In", 0.2886, 0.2717, 0.4717], ["Ga", 0.0358, 0.5329, 0.4573], ["In", 0.2613, 0.7928, 0.4792], ["Ga", 0.5138, 0.0098, 0.4586], ["In", 0.7369, 0.2294, 0.4533], ["Ga", 0.491, 0.5062, 0.4638], ["In", 0.7577, 0.7665, 0.4723], ["As", 0.1237, 0.3672, 0.4195], ["As", 0.386, 0.1337, 0.4178], ["As", 0.1162, 0.8825, 0.4217], ["As", 0.3797, 0.646, 0.4216], ["As", 0.6077, 0.3792, 0.417], ["As", 0.8791, 0.1188, 0.4092], ["As", 0.6176, 0.8673, 0.4171], ["As", 0.8838, 0.634, 0.4182], ["Ga", 0.0033, 0.2524, 0.3694], ["In", 0.2481, 0.0022, 0.3721], ["Ga", 0.0049, 0.7535, 0.3717], ["In", 0.2565, 0.5074, 0.3729], ["Ga", 0.5001, 0.2529, 0.3695], ["In", 0.741, 0.9903, 0.3676], ["Ga", 0.4984, 0.7491, 0.3705], ["In", 0.7519, 0.5023, 0.3716], ["As", 0.1151, 0.125, 0.3239], ["As", 0.385, 0.375, 0.3239], ["As", 0.1151, 0.625, 0.3239], ["As", 0.385, 0.875, 0.3239], ["As", 0.6151, 0.125, 0.3239], ["As", 0.885, 0.375, 0.3239], ["As", 0.6151, 0.625, 0.3239], ["As", 0.885, 0.875, 0.3239], ["Ga", 0.0, 0.0, 0.2776], ["In", 0.25, 0.25, 0.2776], ["Ga", 0.0, 0.5, 0.2776], ["In", 0.25, 0.75, 0.2776], ["Ga", 0.5, 0.0, 0.2776], ["In", 0.75, 0.25, 0.2776], ["Ga", 0.5, 0.5, 0.2776], ["In", 0.75, 0.75, 0.2776], ["As", 0.1151, 0.375, 0.2314], ["As", 0.385, 0.125, 0.2314], ["As", 0.1151, 0.875, 0.2314], ["As", 0.385, 0.625, 0.2314], ["As", 0.6151, 0.375, 0.2314], ["As", 0.885, 0.125, 0.2314], ["As", 0.6151, 0.875, 0.2314], ["As", 0.885, 0.625, 0.2314], ["Ga", 0.0, 0.25, 0.1851], ["In", 0.25, 0.0, 0.1851], ["Ga", 0.0, 0.75, 0.1851], ["In", 0.25, 0.5, 0.1851], ["Ga", 0.5, 0.25, 0.1851], ["In", 0.75, 0.0, 0.1851], ["Ga", 0.5, 0.75, 0.1851], ["In", 0.75, 0.5, 0.1851], ["As", 0.1151, 0.125, 0.1388], ["As", 0.385, 0.375, 0.1388], ["As", 0.1151, 0.625, 0.1388], ["As", 0.385, 0.875, 0.1388], ["As", 0.6151, 0.125, 0.1388], ["As", 0.885, 0.375, 0.1388], ["As", 0.6151, 0.625, 0.1388], ["As", 0.885, 0.875, 0.1388], ["Ga", 0.0027, 0.9934, 0.0934], ["In", 0.2453, 0.2585, 0.092], ["Ga", 0.0009, 0.4987, 0.0892], ["In", 0.2576, 0.7422, 0.0904], ["Ga", 0.5027, 0.9926, 0.0944], ["In", 0.7537, 0.25, 0.0932], ["Ga", 0.4942, 0.5039, 0.0924], ["In", 0.753, 0.7473, 0.0885], ["As", 0.1195, 0.3827, 0.0402], ["As", 0.3803, 0.116, 0.0544], ["As", 0.1155, 0.8648, 0.0449], ["As", 0.3653, 0.5974, 0.0404], ["As", 0.6135, 0.3786, 0.05], ["As", 0.8893, 0.1179, 0.0495], ["As", 0.6032, 0.8662, 0.0424], ["As", 0.8861, 0.6173, 0.0376], ["Ga", 0.0166, 0.2289, 0.0029], ["In", 0.2332, 0.0156, 0.0053], ["Ga", 0.0283, 0.7276, 0.9936], ["In", 0.2154, 0.49, 0.9716], ["Ga", 0.5033, 0.2322, 0.0122], ["In", 0.722, 0.0258, 0.007], ["Ga", 0.495, 0.7121, 0.9999], ["In", 0.7268, 0.5004, 0.9948], ["O", 0.8925, 0.7475, 0.869], ["Hf", 0.9798, 0.3565, 0.7853], ["Y", 0.8732, 0.7007, 0.7241], ["O", 0.691, 0.4108, 0.9401], ["Hf", 0.0065, 0.2828, 0.5078], ["Y", 0.7084, 0.4032, 0.8571], ["Y", 0.618, 0.0976, 0.6523], ["O", 0.4129, 0.9417, 0.4984], ["O", 0.2806, 0.7955, 0.7615], ["O", 0.8957, 0.813, 0.6729], ["O", 0.7638, 0.7702, 0.784], ["O", 0.3455, 0.5174, 0.9246], ["Y", 0.5431, 0.8001, 0.6558], ["O", 0.2916, 0.0443, 0.586], ["O", 0.8037, 0.0256, 0.624], ["O", 0.3028, 0.5673, 0.7525], ["Hf", 0.6185, 0.1844, 0.5447], ["Y", 0.9977, 0.7494, 0.529], ["Y", 0.4932, 0.391, 0.9241], ["O", 0.6935, 0.684, 0.6853], ["O", 0.1438, 0.1213, 0.8855], ["Y", 0.7511, 0.2274, 0.9366], ["Y", 0.4367, 0.9252, 0.9096], ["Y", 0.2326, 0.7785, 0.5917], ["O", 0.3924, 0.1543, 0.7666], ["O", 0.092, 0.3367, 0.8357], ["Hf", 0.8558, 0.1779, 0.5976], ["Hf", 0.301, 0.7046, 0.7061], ["Y", 0.3608, 0.9646, 0.7539], ["Y", 0.1472, 0.6738, 0.7847], ["O", 0.1401, 0.1524, 0.9789], ["O", 0.6625, 0.8469, 0.9205], ["O", 0.7543, 0.4716, 0.7313], ["O", 0.59, 0.027, 0.5789], ["O", 0.614, 0.1178, 0.4835], ["O", 0.0492, 0.4062, 0.6521], ["Y", 0.6762, 0.9994, 0.7487], ["O", 0.1216, 0.6402, 0.9578], ["O", 0.0582, 0.4503, 0.5113], ["O", 0.6599, 0.1458, 0.7987], ["O", 0.6605, 0.7797, 0.6009], ["O", 0.3745, 0.2971, 0.8834], ["Hf", 0.8901, 0.8474, 0.8179], ["Y", 0.2471, 0.4303, 0.8619], ["O", 0.8186, 0.3409, 0.8016], ["O", 0.3363, 0.693, 0.5318], ["O", 0.3285, 0.3492, 0.8041], ["O", 0.6787, 0.2358, 0.6047], ["O", 0.6754, 0.4383, 0.66], ["Y", 0.058, 0.2223, 0.6786], ["O", 0.5065, 0.3979, 0.727], ["O", 0.2717, 0.6712, 0.6424], ["O", 0.903, 0.5765, 0.67], ["Y", 0.3169, 0.2545, 0.5868], ["Y", 0.2379, 0.5392, 0.5216], ["Hf", 0.2016, 0.9836, 0.8575], ["O", 0.6055, 0.2687, 0.886], ["Y", 0.3697, 0.5204, 0.628], ["O", 0.7738, 0.5046, 0.5859], ["O", 0.0026, 0.0838, 0.5982], ["O", 0.6454, 0.8316, 0.5174], ["O", 0.9275, 0.2764, 0.959], ["O", 0.6125, 0.6276, 0.9726], ["O", 0.2042, 0.0179, 0.7964], ["Y", 0.065, 0.7414, 0.8951], ["Hf", 0.6013, 0.6979, 0.9131], ["Y", 0.3391, 0.6732, 0.8863], ["O", 0.2127, 0.0463, 0.7135], ["Y", 0.8343, 0.1356, 0.8207], ["O", 0.6318, 0.3544, 0.5383], ["O", 0.1371, 0.6652, 0.7126], ["O", 0.5673, 0.375, 0.8104], ["O", 0.9743, 0.8156, 0.9505], ["Hf", 0.2752, 0.0198, 0.6566], ["O", 0.9905, 0.0442, 0.6887], ["O", 0.2424, 0.4368, 0.5806], ["O", 0.8877, 0.8914, 0.4945], ["O", 0.4467, 0.7503, 0.9447], ["O", 0.0457, 0.5133, 0.7736], ["O", 0.4969, 0.7688, 0.8665], ["O", 0.0089, 0.1781, 0.7814], ["Y", 0.663, 0.3056, 0.7551], ["O", 0.9986, 0.7965, 0.7694], ["O", 0.9576, 0.3508, 0.7227], ["O", 0.555, 0.5986, 0.7656], ["O", 0.1681, 0.3631, 0.9241], ["O", 0.1225, 0.6503, 0.4811], ["O", 0.0196, 0.1093, 0.4975], ["O", 0.5955, 0.5793, 0.4981], ["Y", 0.216, 0.2087, 0.7855], ["O", 0.1712, 0.6231, 0.8564], ["Hf", 0.605, 0.5474, 0.7069], ["O", 0.1917, 0.2313, 0.5271], ["O", 0.8609, 0.99, 0.7738], ["O", 0.2959, 0.4349, 0.6781], ["Y", 0.1266, 0.0466, 0.5512], ["O", 0.8746, 0.2661, 0.6505], ["O", 0.1842, 0.292, 0.7278], ["O", 0.4639, 0.6357, 0.6834], ["O", 0.4264, 0.8421, 0.5908], ["O", 0.3939, 0.5517, 0.8384], ["O", 0.0608, 0.8861, 0.8474], ["O", 0.1039, 0.64, 0.5709], ["Hf", 0.8511, 0.4197, 0.6795], ["Y", 0.8353, 0.8982, 0.9166], ["Y", 0.7529, 0.9258, 0.5611], ["Y", 0.7581, 0.4885, 0.5174], ["O", 0.909, 0.8286, 0.5866], ["Y", 0.5346, 0.7087, 0.549], ["O", 0.3669, 0.4273, 0.4895], ["O", 0.8314, 0.9759, 0.8554], ["O", 0.4117, 0.2911, 0.9703], ["O", 0.8545, 0.3358, 0.4871], ["O", 0.5294, 0.559, 0.5923], ["Y", 0.1362, 0.4768, 0.7091], ["O", 0.6219, 0.1617, 0.9853], ["O", 0.4452, 0.1686, 0.5455], ["O", 0.4264, 0.1051, 0.6616], ["Hf", 0.4337, 0.9907, 0.5581], ["O", 0.5329, 0.8998, 0.7751], ["O", 0.7818, 0.1208, 0.5427], ["O", 0.8425, 0.6542, 0.5171], ["O", 0.3589, 0.8723, 0.6845], ["O", 0.62, 0.9392, 0.6862], ["Y", 0.4797, 0.2109, 0.8323], ["O", 0.14, 0.9155, 0.629], ["O", 0.1548, 0.8699, 0.5312], ["Y", 0.2849, 0.1925, 0.931], ["Y", 0.0259, 0.2626, 0.8998], ["Y", 0.5866, 0.7424, 0.8047], ["O", 0.8005, 0.0492, 0.9496], ["O", 0.9658, 0.2974, 0.5665], ["Y", 0.3656, 0.2749, 0.6961], ["O", 0.8492, 0.253, 0.877], ["O", 0.6519, 0.5815, 0.8721], ["O", 0.2232, 0.1935, 0.6444], ["Y", 0.0558, 0.4634, 0.5903], ["O", 0.2616, 0.8469, 0.8907], ["O", 0.4599, 0.3459, 0.6198], ["O", 0.6658, 0.1631, 0.7123], ["Hf", 0.9609, 0.9415, 0.6393], ["Y", 0.8074, 0.6868, 0.6237], ["Hf", 0.4288, 0.4796, 0.7833], ["O", 0.3737, 0.0492, 0.8632], ["Y", 0.0428, 0.9939, 0.7513], ["Hf", 0.6189, 0.413, 0.6013], ["O", 0.3405, 0.0217, 0.9533]]}, "definitions": "The barrier for holes is the channel's valence edge less the insulator's, and that for electrons is the insulator's conduction edge less the channel's. By our own rule, the glass's valence edge passes over one filled level for every 20 anions, which in oxides usually puts it 0.2 to 0.7 eV under the highest, and with nitrogen can put it further. Its conduction edge passes over up to as many empty levels that are spread over fewer than ten atoms.", "run_times": ["r²SCAN and HSE06 on the channel's crystal in our DFT code (8 atoms): 279 s on 16 vCPUs (AMD EPYC).", "melt, quench and vibrations of the glass with PET-MAD, 6 runs (98 atoms): 1,055 to 2,148 s each on 4 vCPUs (AMD EPYC, Intel Xeon).", "r²SCAN relaxation of the glass in our DFT code, 6 runs (98 atoms): 150 to 453 s each on 16 vCPUs (AMD EPYC, Intel Xeon).", "levels of the glass in our DFT code, once with HSE06 and twice with dielectric-dependent PBE0, 6 runs (98 atoms): 297 to 705 s each on 16 vCPUs (AMD EPYC, Intel Xeon).", "melt and quench of the insulator on the channel with PET-MAD, 10 runs (235 atoms): 661 to 1,618 s each on 16 vCPUs (AMD EPYC, Intel Xeon).", "r²SCAN relaxation of the stack in our DFT code, 10 runs (235 atoms): 363 to 950 s each on 16 vCPUs (AMD EPYC, Intel Xeon)."]}